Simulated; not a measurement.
{"formula": "CsGa3S5", "space_group": "P2_1/c", "property": "band gap under pressure", "method": {"name": "r²SCAN+rVV10, from cells of slightly less and more volume with the shape and atoms relaxed, at 0 K", "program": "dft", "known_error": "In our tests of r²SCAN on nine mostly stiff crystals without moments, the gap's dE/d ln V was on average 1.0 eV from the measured one and its dE/dP 7 meV per GPa, though a soft crystal's error per GPa can be many times that."}, "notes": ["The remaining notes are on the crystal's structure and ground state.", "The gap in r²SCAN+rVV10 is typically 20 to 30% too narrow, by our tests."], "structure": {"cell": {"a": 10.623, "b": 12.724, "c": 6.922, "beta": 91.06}, "sites": [["Cs", "4e", 0.1399, 0.0796, 0.3677], ["Ga", "4e", 0.1646, 0.7001, 0.4846], ["Ga", "4e", 0.3687, 0.038, 0.897], ["Ga", "4e", 0.4843, 0.724, 0.262], ["S", "4e", 0.0588, 0.6996, 0.7653], ["S", "4e", 0.1786, 0.534, 0.3713], ["S", "4e", 0.3344, 0.1908, 0.7479], ["S", "4e", 0.3572, 0.7089, 0.9936], ["S", "4e", 0.4543, 0.0505, 0.2118]], "relaxed_in": "r²SCAN+rVV10", "starting_structure": "a calculated one from the Materials Project"}, "values": {"gap_slope_with_pressure_meV_per_GPa": 78.1, "gap_slope_with_log_volume_eV": -1.8, "least_direct_gap_slope_with_log_volume_eV": -1.85, "hydrostatic_bulk_modulus_GPa": 23.0}, "ground_state": {"method": "r²SCAN+rVV10", "program": "dft", "energy_above_hull_meV_per_atom": 0, "band_gap_eV": 3.33, "magnetic_order": "none"}, "notes_on_the_results": {"notes": ["With 2% less and more volume (steps of 0.02 in ln V), and the shape and atoms relaxed, the pressure changes by +0.49 and −0.43 GPa, which is a bulk modulus of 23.0 GPa. Each 1% of volume changes a by 0.52%, b by 0.24% and c by 0.24%, and the angles too.", "The r²SCAN+rVV10 gap changes by +36 meV when squeezed and by −36 meV when stretched, so dE/d ln V is −1.80 eV and dE/dP is 78.1 meV per GPa.", "The least direct gap changes by +37 meV when squeezed and by −37 meV when stretched, so its dE/d ln V is −1.85 eV and its dE/dP is 80.3 meV per GPa."]}, "run_times": {"this_property": ["r²SCAN+rVV10 relaxation in a fixed cell, 9 runs (36 atoms, 54 k-points): from 27 s (1 step) to 89 s (6 steps) on 16 vCPUs, summing to 7.3 min.", "r²SCAN+rVV10 single point with band energies, 3 runs (36 atoms, 12 k-points, bands at 23 k-points): 20 to 41 s each on 16 vCPUs (Intel Xeon), summing to 88 s.", "Together these used 2.4 vCPU-hours."]}}